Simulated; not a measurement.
{"formula": "BeGaAlSe4", "space_group": "I-4", "property": "Bader charges", "method": {"name": "r²SCAN, with Bader's analysis of the density", "program": "our DFT code", "known_error": "In our tests on over 100 crystals, our DFT code's and VASP's mean charges of an element differed by 0.01 e in the median, and by about 0.3 e at most, in perchlorates, where our DFT code's match a calculation with all the electrons."}, "notes": ["A Bader charge is not an oxidation state: in a salt it's usually smaller, and in an alloy it also counts how the atoms share the space.", "Our own script averages the atoms' charges, and gives any maximum of the density on a bond between two like atoms of a non-metal or metalloid to those atoms.", "The remaining notes are on the crystal's structure and ground state.", "The gap in r²SCAN is typically 20 to 30% too narrow, by our tests."], "structure": {"cell": {"a": 5.426, "c": 10.7}, "sites": [["Be", "2a", 0, 0, 0], ["Ga", "2c", 0, 0.5, 0.25], ["Al", "2d", 0, 0.5, 0.75], ["Se", "8g", 0.2461, 0.2489, 0.8868]], "relaxed_in": "r²SCAN", "starting_structure": "a calculated one from the Alexandria database"}, "values": {"mean_charges_e": {"Be": 1.63, "Ga": 1.1, "Al": 2.22, "Se": -1.24}, "mean_basin_volumes_Å3": {"Be": 2.4, "Ga": 14.4, "Al": 6.3, "Se": 33.6}}, "ground_state": {"method": "r²SCAN", "program": "our DFT code", "energy_above_hull_meV_per_atom": 0, "magnetic_order": "none"}, "run_times": {"this_property": ["Our DFT code, r²SCAN single point with Bader charges (7 atoms, 245 k-points): 14 s on 4 vCPUs (Intel Xeon)."]}}